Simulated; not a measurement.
{"formula": "BaLaPt2Zn2", "space_group": "P-3m1", "property": "surface energy and work function", "of": {"face": "(0 0 0 1)", "terminations": ["Zn, with Pt at 0.13 Å beneath it as cut", "Ba, with Zn at 2.31 Å beneath it as cut"]}, "method": {"name": "r²SCAN on a slab", "program": "dft", "known_error": "In our r²SCAN tests, work functions were 0.2 eV too low on average and up to 0.7 (37 faces of 16 crystals), and five elements' mean surface energies within 21% of measurement; compounds' are untested."}, "notes": ["The surface stress is rough: in our test on one face of a metal, it went from 0.8 to 1.9 N/m with the mesh and the thickness.", "The cut breaks 17.4 Ba–Pt (3.55 Å) and 17.4 Ba–Zn (3.46 Å) bonds per nm², for the two new faces together.", "The slab's two sides differ, so its energy and stress are their means, and any pair of numbers is in the order of the terminations.", "The slab is bare and stoichiometric. A learned potential (PET-OMat) chose its cut and starting positions, from which r²SCAN relaxed it, with its middle held. A reconstruction may have been missed, and no other thickness was tried.", "The values leave out spin–orbit coupling."], "structure": {"cell": {"a": 4.461, "c": 8.465}, "sites": [["Ba", "1a", 0, 0, 0], ["La", "1b", 0, 0, 0.5], ["Pt", "2d", "1/3", "2/3", 0.2879], ["Zn", "2d", "1/3", "2/3", 0.7275]], "relaxed_in": "r²SCAN", "starting_structure": "a calculated one from the Alexandria database", "slab": {"atoms": 12, "thickness_A": 16.9, "surface_cell": {"a": 4.46, "b": 4.46, "gamma": 120.0}}}, "values": {"mean_surface_energy_J_per_m2": 0.78, "work_function_eV": [4.34, 2.54], "mean_tensile_surface_stress_averaged_over_directions_N_per_m": 0.5, "outer_atoms_move_out_from_slab_middle_A": [{"Zn": 0.18}, {"Ba": -0.21}]}, "ground_state": {"method": "r²SCAN", "program": "dft", "energy_above_hull_meV_per_atom": 2, "magnetic_order": "none"}, "notes_on_the_results": {"notes": ["Another cut of this face gives 0.76 J/m²."]}, "run_times": {"this_property": ["The learned potential PET-OMat, first guess at the structure, which DFT may not use (6 atoms): 8 s on 4 vCPUs (Intel Xeon).", "The learned potential PET-OMat, screening and relaxations of candidate slabs, 3 runs (at most 112 atoms): from 32 s (1 face) to 2.5 min (12 faces) on 16 vCPUs, summing to 4.0 min.", "r²SCAN relaxation in a fixed cell, 6 runs (cell with vacuum): from 26 s (12 atoms, 81 k-points, 5 steps) to 2.1 min (48 atoms, 18 k-points, 6 steps) on 16 vCPUs, summing to 7.3 min.", "r²SCAN single point, 4 runs: from 25 s (6 atoms, 1,352 k-points) to 2.0 min (6 atoms, 1,547 k-points) on 4 vCPUs (Intel Xeon), summing to 5.3 min.", "r²SCAN single point, 7 runs: from 33 s (12 atoms, 728 k-points) to 2.8 min (24 atoms, 78 k-points, cell with vacuum) on 16 vCPUs (Intel Xeon), summing to 8.4 min.", "Together these used 5.6 vCPU-hours.", "These runs were for 6 cuts of its faces together."]}}